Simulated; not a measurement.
{"formula": "KTlPaCl6", "space_group": "P-31c", "property": "relaxed structure and formation energy", "method": {"name": "r²SCAN+rVV10", "program": "dft", "known_error": "On compounds of Pa to Cm in our tests, with or without rVV10, it missed over 50 measured formation enthalpies by 0.07 to 0.08 eV per atom and 147 volumes by 2.2% on average. Its competing phases and elements may have used any of our builds. Put on one zero, their energies agreed within 0.13 meV per atom in nine of ten, but about one magnetic run in fifty ended in another state."}, "notes": ["A learned potential took the relaxation's first steps, and DFT finished it. No distortion of lower symmetry was looked for, except any that an order of spins or orbitals brings, so the crystal may be unstable against one.", "The values with spin–orbit coupling rest on a further run, with no atom moved and the spins started along c. All the others leave it out. With Pa to Cm we haven't tested the coupling's effect on the formation energy against measurement, and it can differ much between functionals and between programs.", "The hull is built from a list of measured and predicted phases of these elements, in the same method. Most of those were relaxed by a learned potential and then loosely by DFT, which in a few left the potential's cell as it was.", "In our tests the cohesive energies of Th to Cm missed by up to 1 eV per atom.", "Without spin–orbit coupling, which lowers free atoms of Tl, Pb, Bi and Po, the cohesive energy is too high.", "The formation energy is relative to bcc K, hcp Tl, tetragonal Pa and Cl₂ molecules.", "Our list of phases has no other structure of this formula, so none was compared.", "Few compounds of Pa have been made, so a missing competing phase is likelier than usual.", "A partly filled 5f shell has several states in r²SCAN, and a calculation can end in one that is up to 0.1 eV per atom above the lowest, with another gap and another ranking of the magnetic orders.", "The moments on protactinium are the spins alone, without the orbital moment, which opposes the spin and is usually as large or larger. The real moments on protactinium, and their order, may be quite different, or they may vanish.", "Protactinium has no stable isotope, so this crystal is radioactive.", "With spin–orbit coupling a gap in r²SCAN+rVV10 is usually too narrow, so it needn't be nearer the real one than the gap without.", "r²SCAN+rVV10 can choose the wrong magnetic order, or give one to a crystal that really has none."], "caution": "Some of these results are doubtful; see the notes after them.", "structure": {"cell": {"a": 7.682, "c": 11.959}, "sites": [["K", "2c", "1/3", "2/3", 0.25], ["Tl", "2b", 0, 0, 0], ["Pa", "2d", "2/3", "1/3", 0.25], ["Cl", "12i", 0.0448, 0.3843, 0.6252]], "relaxed_in": "r²SCAN+rVV10", "before_relaxation": {"source": "a calculated one from the Alexandria database", "space_group": "P-31c", "cell": {"a": 7.769, "c": 12.826}, "sites": [["K", "2c", "1/3", "2/3", 0.25], ["Tl", "2b", 0, 0, 0], ["Pa", "2d", "2/3", "1/3", 0.25], ["Cl", "12i", 0.05, 0.3858, 0.6323]]}}, "values": {"formation_energy_eV_per_atom": -2.06, "energy_above_hull_meV_per_atom": 33, "cohesive_energy_eV_per_atom": 4.06, "band_gap_eV": 1.31, "gap_is_direct": true, "least_direct_gap_eV": 1.31, "density_g_per_cm3": 3.73, "volume_Å3_per_atom": 33.95, "magnetic_order": "ferromagnetic", "kind_of_order_is_decided_in_this_method": false, "net_moment_μB_per_formula_unit": 1.0, "formation_energy_with_spin_orbit_eV_per_atom": -2.038, "band_gap_with_spin_orbit_eV": 1.0, "dimensions_of_bonding": 3, "is_polar": false, "nearest_neighbours_Å": {"Pa–Cl": 2.65, "K–Cl": 3.11, "Tl–Cl": 3.17}, "neighbours": {"K": "6 Cl at 3.11 Å [KCl₆ octahedron, angles 72 to 99°]", "Tl": "6 Cl at 3.17 Å [TlCl₆ octahedron, angles 80 to 100°]", "Pa": "6 Cl at 2.65 Å [PaCl₆ octahedron]", "Cl": "1 Pa at 2.65 Å, 1 K at 3.11 Å and 1 Tl at 3.17 Å"}, "lowest_mixture_of_other_formulas": [{"formula": "K2PaCl6", "space_group": "P2_1/c", "share_of_atoms": 0.5, "formation_energy_eV_per_atom": -2.341, "structure_is_from": "Alexandria"}, {"formula": "Tl2PaCl6", "space_group": "P2_1/c", "share_of_atoms": 0.5, "formation_energy_eV_per_atom": -1.845, "structure_is_from": "Alexandria"}], "energy_above_that_mixture_meV_per_atom": 33}, "notes_on_the_results": {"notes": ["Through its 6 Cl, Tl shares corners with 6 Pa. Through its 6 Cl, Pa shares corners with 6 Tl. That count leaves out K.", "The magnetic order is undecided, since the lowest states are too close to rank with confidence. The spins lie 7.4 Å or more apart and hardly couple, so they would be paramagnetic at all but the lowest temperatures.", "The band gap is direct, at M. Both edges of the gap belong to the majority spin. The valence bands are as high at Γ, to within 0.01 eV. r²SCAN puts the filled 5f levels of protactinium too high and the empty ones too low, so the real gap may be much wider than r²SCAN's, as it was by 1.5 to 2 eV in our tests of three dioxides."]}, "run_times": {"relaxation_and_ground_state": ["The learned potential PET-MAD, first guess at the structure, which DFT may not use (18 atoms): 17 s on 4 vCPUs (AMD EPYC).", "r²SCAN+rVV10 single point, 4 runs (18 atoms): from 14 s (12 k-points, light settings) to 33 s (12 k-points, spin-polarised, light settings) on 4 vCPUs, summing to 87 s.", "r²SCAN+rVV10 single point, 4 runs (spin-polarised, light settings): from 8 s (36 atoms, 6 k-points) to 29 s (36 atoms, 16 k-points) on 16 vCPUs, summing to 60 s.", "r²SCAN+rVV10 relaxation, 3 runs (18 atoms, spin-polarised): from 30 s (18 k-points, 7 steps) to 47 s (81 k-points, 2 steps) on 16 vCPUs (Intel Xeon), summing to 1.9 min.", "r²SCAN+rVV10 single point with band energies, 3 runs (18 atoms, spin-polarised): from 7 s (12 k-points, bands at 9 k-points) to 35 s (81 k-points, bands at 15 k-points) on 16 vCPUs, summing to 75 s.", "r²SCAN+rVV10+SOC single point with band energies, 2 runs (18 atoms, 12 k-points): 44 s (bands at 9 k-points) and 51 s (with a search for the band edges over many further k-points) on 16 vCPUs (Intel Xeon).", "Together these used 99 vCPU-minutes."]}}